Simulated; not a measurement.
{"formula": "V3Fe", "space_group": "P4/mmm", "property": "Bader charges", "method": {"name": "r²SCAN, with Bader's analysis of the density", "program": "our DFT code", "known_error": "In our tests on over 100 crystals, our DFT code's and VASP's mean charges of an element differed by 0.01 e in the median, and by about 0.3 e at most, in perchlorates, where our DFT code's match a calculation with all the electrons."}, "notes": ["Sites are numbered by element in the order of the structure's list, and are given only where an element's atoms differ by 0.05 e or more.", "A Bader charge is not an oxidation state: in a salt it's usually smaller, and in an alloy it also counts how the atoms share the space.", "Our own script averages the atoms' charges, and gives any maximum of the density on a bond between two like atoms of a non-metal or metalloid to those atoms.", "Electrons between the atoms, as in an electride, count as an atom's unless the density has a maximum there.", "The remaining notes are on the crystal's structure and ground state.", "r²SCAN puts the magnetic metals Cr, Fe and Co too low in energy beside many of their compounds, so one that has been made can seem unstable, most of all where that element is among its competing phases.", "r²SCAN can give a metal moments that are too large, or that the real one lacks, and can choose the wrong order."], "caution": "The crystal's structure or ground state is in some doubt; see the notes after the results.", "values": {"mean_charges_e": {"V": 0.36, "Fe": -1.09}, "charges_of_unlike_sites_e": {"V1": 0.17, "V2": 0.46}, "mean_basin_volumes_Å3": {"V": 11.7, "Fe": 15.4}}, "structure": {"cell": {"a": 4.141, "c": 2.945}, "sites": [["V", "1a", 0, 0, 0], ["V", "2e", 0, 0.5, 0.5], ["Fe", "1c", 0.5, 0.5, 0]], "relaxed_in": "r²SCAN", "starting_structure": "a calculated one from the Alexandria database"}, "ground_state": {"method": "r²SCAN", "program": "our DFT code", "energy_above_hull_meV_per_atom": 20, "magnetic_order": "ferrimagnetic"}, "notes_on_the_results": {"notes": ["The remaining notes are on the crystal's structure and ground state.", "The crystal lies 20 meV per atom above another structure of this formula, one built by analogy with a form of Mn₃Fe, in space group P4/mmm too but with its atoms arranged differently.", "Another structure of this formula, one from the Materials Project in space group Pm-3n, lies 7 meV per atom below the crystal."]}, "run_times": {"this_property": ["Our DFT code, r²SCAN single point with Bader charges (4 atoms, 4,096 k-points, spin-polarised): 1.9 min on 4 vCPUs (Intel Xeon)."]}}